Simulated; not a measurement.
{"formula": "Ta14VW", "space_group": "Cmmm", "property": "Bader charges", "method": {"name": "r²SCAN, with Bader's analysis of the density", "program": "our DFT code", "known_error": "In our tests on over 100 crystals, our DFT code's and VASP's mean charges of an element differed by 0.01 e in the median, and by about 0.3 e at most, in perchlorates, where our DFT code's match a calculation with all the electrons."}, "notes": ["Sites are numbered by element in the order of the structure's list, and are given only where an element's atoms differ by 0.05 e or more.", "A Bader charge is not an oxidation state: in a salt it's usually smaller, and in an alloy it also counts how the atoms share the space.", "Our own script averages the atoms' charges, and gives any maximum of the density on a bond between two like atoms of a non-metal or metalloid to those atoms.", "Electrons between the atoms, as in an electride, count as an atom's unless the density has a maximum there.", "The values leave out spin–orbit coupling.", "The remaining notes are on the crystal's structure and ground state.", "r²SCAN can give a metal moments that are too large, or that the real one lacks, and can choose the wrong order."], "values": {"mean_charges_e": {"Ta": 0.04, "V": 0.44, "W": -1.06}, "charges_of_unlike_sites_e": {"Ta1": 0.01, "Ta2": 0.05, "Ta3": -0.03, "Ta4": 0.18, "Ta5": -0.02, "Ta6": 0.08}, "mean_basin_volumes_Å3": {"Ta": 17.8, "V": 12.8, "W": 20.8}}, "structure": {"cell": {"a": 6.549, "b": 9.296, "c": 9.293}, "sites": [["Ta", "2a", 0, 0, 0], ["Ta", "2b", 0.5, 0, 0], ["Ta", "4e", 0.25, 0.25, 0], ["Ta", "4f", 0.25, 0.25, 0.5], ["Ta", "8n", 0, 0.2516, 0.2491], ["Ta", "8o", 0.2483, 0, 0.259], ["V", "2c", 0.5, 0, 0.5], ["W", "2d", 0, 0, 0.5]], "relaxed_in": "r²SCAN", "starting_structure": "a calculated one from the Alexandria database"}, "ground_state": {"method": "r²SCAN", "program": "our DFT code", "energy_above_hull_meV_per_atom": 30, "magnetic_order": "antiferromagnetic"}, "run_times": {"this_property": ["Our DFT code, r²SCAN single point with Bader charges (32 atoms, 384 k-points, spin-polarised): 24 min on 16 vCPUs (Intel Xeon)."]}}